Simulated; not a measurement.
{"formula": "K2SiSe3", "space_group": "C2/m", "property": "Bader charges", "method": {"name": "r²SCAN+rVV10, with Bader's analysis of the density", "program": "our DFT code", "known_error": "In our tests on over 100 crystals, our DFT code's and VASP's mean charges of an element differed by 0.01 e in the median, and by about 0.3 e at most, in perchlorates, where our DFT code's match a calculation with all the electrons."}, "notes": ["Sites are numbered by element in the order of the structure's list, and are given only where an element's atoms differ by 0.05 e or more.", "A Bader charge is not an oxidation state: in a salt it's usually smaller, and in an alloy it also counts how the atoms share the space.", "Our own script averages the atoms' charges, and gives any maximum of the density on a bond between two like atoms of a non-metal or metalloid to those atoms.", "The remaining notes are on the crystal's structure and ground state.", "The gap in r²SCAN+rVV10 is typically 20 to 30% too narrow, by our tests."], "structure": {"cell": {"a": 13.342, "b": 6.889, "c": 9.555, "beta": 124.6}, "sites": [["K", "4i", 0.0866, 0, 0.3713], ["K", "4i", 0.3123, 0, 0.1846], ["Si", "4i", 0.3794, 0, 0.8148], ["Se", "4g", 0, 0.2486, 0], ["Se", "4i", 0.1986, 0, 0.7755], ["Se", "4i", 0.3854, 0, 0.5874]], "relaxed_in": "r²SCAN+rVV10", "starting_structure": "a calculated one, made by putting other elements into a structure from the Materials Project or the Crystallography Open Database and relaxing it with the learned potential PET-OMat"}, "values": {"mean_charges_e": {"K": 0.83, "Si": 2.24, "Se": -1.3}, "charges_of_unlike_sites_e": {"Se1": -1.25, "Se2": -1.33, "Se3": -1.31}, "mean_basin_volumes_Å3": {"K": 22.5, "Si": 8.5, "Se": 42.4}}, "ground_state": {"method": "r²SCAN+rVV10", "program": "our DFT code", "energy_above_hull_meV_per_atom": 0, "magnetic_order": "none"}, "run_times": {"this_property": ["Our DFT code, r²SCAN+rVV10 single point with Bader charges (12 atoms, 108 k-points): 18 s on 16 vCPUs (Intel Xeon)."]}}